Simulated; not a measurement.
{"formula": "LiSrAl3N4", "space_group": "P-1", "property": "the band gap as a Kohn–Sham gap plus an explicit derivative discontinuity", "method": {"name": "the GLLB-SC potential, starting from the crystal as relaxed in r²SCAN", "program": "GPAW 26.7.0", "run_in": "GLLB-SC", "in_general": "Kuisma and colleagues' potential (2010) models exact exchange, and jumps when an electron is added. It runs self-consistently on the ground state's structure, in any antiferromagnetic order, without spin–orbit coupling. Against measured gaps (Tran and Blaha's list, 2017), at measured cells, ours err by 0.35 eV without bias for 29 common s–p semiconductors. They average 0.8 eV too high for 19 wide-gap insulators, and 0.9 too low for four copper(I) compounds. GPAW gives the levels and the discontinuity, and our own scripts find the band edges. Any check in JDFTx uses pseudopotentials from an atomic solver of our own, since it can't read GPAW's files."}, "structure": {"cell": {"a": 5.838, "b": 7.473, "c": 9.917, "alpha": 83.63, "beta": 76.83, "gamma": 79.59}, "sites": [["Li", "2i", 0.0313, 0.1738, 0.3881], ["Li", "2i", 0.2897, 0.3203, 0.8552], ["Sr", "2i", 0.4762, 0.1159, 0.1283], ["Sr", "2i", 0.4957, 0.366, 0.3727], ["Al", "2i", 0.031, 0.939, 0.1244], ["Al", "2i", 0.0524, 0.4543, 0.6232], ["Al", "2i", 0.0635, 0.7035, 0.8669], ["Al", "2i", 0.3216, 0.057, 0.6003], ["Al", "2i", 0.325, 0.5597, 0.1019], ["Al", "2i", 0.3318, 0.7915, 0.3525], ["N", "2i", 0.1144, 0.4171, 0.2202], ["N", "2i", 0.1263, 0.145, 0.9957], ["N", "2i", 0.1507, 0.6324, 0.4716], ["N", "2i", 0.1589, 0.9093, 0.7387], ["N", "2i", 0.3018, 0.7908, 0.1674], ["N", "2i", 0.331, 0.2952, 0.6438], ["N", "2i", 0.3373, 0.0228, 0.4117], ["N", "2i", 0.3488, 0.5686, 0.9075]], "relaxed_in": "r²SCAN", "starting_structure": "a calculated one from the Materials Project"}, "values": {"band_gap_in_GLLB-SC_in_eV": 5.6, "excess_of_the_least_direct_gap_over_the_band_gap_in_GLLB-SC_in_eV": 0.2}, "notes_on_the_results": {"notes": ["Band gap in GLLB-SC, by GPAW, on the structure that r²SCAN gave: 5.60 eV, indirect, from a point near k = (0.13, 0.32, 0.5) to the zone-boundary point k = (0.5, 0.5, 0.5). The least direct gap is 5.80 eV, at Γ. Here k is in the reciprocal axes of the conventional cell.", "The Kohn–Sham levels lie 3.98 eV apart, and the derivative discontinuity raises the empty ones by 1.61 eV.", "Band gap in r²SCAN itself, by our DFT code in the ground state: 3.45 eV, indirect, from a point near k = (0.13, 0.33, 0.5) to the zone-boundary point k = (0.5, 0.5, 0.5)."]}, "run_times": {"this_calculation": ["GPAW, GLLB-SC ground state and band-edge search (36 atoms, 30 k-points): 23 min on 16 vCPUs (AMD EPYC)."]}}